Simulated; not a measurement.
{"formula": "Na3SbS4", "space_group": "P-42_1c", "property": "relaxed structure and ground state", "method": {"name": "rev-vdW-DF2", "program": "VASP 6.6.1", "in_general": "The crystal is relaxed with density functional theory in VASP, a plane-wave PAW code, using rev-vdW-DF2, a nonlocal van der Waals functional, with spin. DFT starts from a learned potential's guess (PET-MAD or PET-OMat) where that lies near the starting structure, and from the starting structure too where the guess goes far. A few collinear magnetic orders are tried wherever a moment survives, and the relaxation keeps the starting symmetry unless such an order lowers it. All this is at 0 K, for perfectly ordered crystals, without zero-point energy, spin–orbit coupling or a Hubbard U. VASP gives the energies, forces and stresses, and our own optimiser moves the atoms and the cell, with the stress corrected for the finite cutoff."}, "values": {"volume_Å3_per_atom": 23.04, "density_g_per_cm3": 2.87, "formation_energy_eV_per_atom": -0.819, "band_gap_eV": 1.78, "least_direct_gap_eV": 1.78, "magnetic_order": "none"}, "structure": {"cell": {"a": 7.119, "c": 7.274}, "sites": [["Na", "2a", 0, 0, 0], ["Na", "4d", 0, 0.5, 0.0671], ["Sb", "2b", 0, 0, 0.5], ["S", "8e", 0.1744, 0.2107, 0.3151]], "relaxed_in": "rev-vdW-DF2", "starting_structure": "a measured one from the Crystallography Open Database", "before_relaxation": {"space_group": "P-42_1c", "cell": {"a": 7.165, "c": 7.29}, "sites": [["Na", "2a", 0, 0, 0], ["Na", "4d", 0, 0.5, 0.0601], ["Sb", "2b", 0, 0, 0.5], ["S", "8e", 0.1724, 0.2056, 0.3171]]}}, "measured": ["Measured at an unlisted temperature: a = 7.165 Å and c = 7.290 Å (Gamo et al., ACS Applied Energy Materials, 2021; COD 4518779). The relaxed volume is 1.5% smaller. In the measured cell, the relaxed fractional coordinates put every atom within 0.06 Å of its measured place."], "notes_on_the_results": {"notes": ["Relaxed Na₃SbS₄: space group P-42_1c, 16 atoms in the primitive cell, 23.04 Å³ per atom, 2.87 g/cm³", "Neighbours: Na1 has 8 S (4 at 3.01 and 4 at 3.38 Å) [NaS₈ triangular dodecahedron]. Na2 has 6 S (2 at 2.89, 2 at 3.01 and 2 at 3.02 Å). Sb has 4 S at 2.37 Å [SbS₄ tetrahedron]. S has 1 Sb at 2.37 Å and 5 Na at 2.89 to 3.38 Å. The shortest Na–Na distance is 3.59 Å and Na–Sb 3.59 Å.", "Formation energy: −0.819 eV per atom, from bcc Na (space group Im-3m), rhombohedral Sb (space group R-3m) and orthorhombic S₈ (space group Fddd).", "Magnetism: no moments survive from a start with parallel spins.", "Band gap (rev-vdW-DF2): 1.78 eV, direct, at Γ."]}, "run_times": {"this_calculation": ["VASP, rev-vdW-DF2 single point, 2 runs (16 atoms): 53 s (54 k-points) and 72 s (3×3×3 k-mesh, spin-polarised, light settings) on 32 vCPUs (AMD EPYC).", "The learned potential PET-OMat, finite-difference Hessian to precondition DFT's relaxation (16 atoms): 15 s on 4 vCPUs (AMD EPYC).", "VASP, rev-vdW-DF2 relaxation (16 atoms, 3×3×3 k-mesh, 3 steps): 65 s on 32 vCPUs (AMD EPYC).", "VASP, rev-vdW-DF2 single point with band energies (16 atoms, 36 k-points, bands at 27 k-points): 98 s on 32 vCPUs (AMD EPYC).", "Together these used 2.6 vCPU-hours."]}}